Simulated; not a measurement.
{"formula": "LaZn3As3", "space_group": "Pnma", "property": "point defect", "of": {"defect": "As vacancy", "site": ["As", "4c", 0.138, 0.25, 0.5664]}, "method": {"name": "HSE06 supercell at one k-point, with the atoms held where r²SCAN left them after a search in PBEsol, and corrected for its size", "program": "VASP 6.6.1, with our DFT code for the band gap and the permittivities, and pydefect 0.10.1 for the correction", "known_error": "Seven anion vacancies' levels were 0.5 eV from measured ones on average."}, "notes": ["VASP then ran HSE06 on one of the defect's structures and on the perfect cell, with the atoms held. Those are the states that were stable in r²SCAN or might become so, and the hybrid hasn't tested any other charge. The valence-band top is the perfect cell's highest level, moved by r²SCAN's step from its k-point to the true top, and the gap of 0.4 eV is HSE06's by our DFT code.", "A shallow level's depth isn't the hybrid's own, since the model takes its mass and permittivity from the study in r²SCAN."], "caution": "Some of these results are doubtful; see the notes after them.", "structure": {"cell": {"a": 12.613, "b": 4.1, "c": 11.563}, "sites": [["La", "4c", 0.1622, 0.25, 0.0602], ["Zn", "4c", 0.0511, 0.25, 0.7655], ["Zn", "4c", 0.2211, 0.25, 0.3485], ["Zn", "4c", 0.4339, 0.25, 0.9643], ["As", "4c", 0.138, 0.25, 0.5664], ["As", "4c", 0.3543, 0.25, 0.7634], ["As", "4c", 0.4139, 0.25, 0.382]], "relaxed_in": "r²SCAN", "starting_structure": "a measured one from the Crystallography Open Database"}, "values": {"host_band_gap_eV": 0.44, "stable_charges": [1, 0], "further_charges_may_be_stable": true, "transition_levels": [{"charges": "+1/0", "above_valence_band_eV": 0.44, "below_conduction_band_eV": 0.0, "kind": "shallow donor"}]}, "ground_state": {"method": "r²SCAN", "program": "our DFT code", "energy_above_hull_meV_per_atom": 0, "magnetic_order": "none"}, "notes_on_the_results": {"notes": ["Charges from +3 to +1 were calculated, in a supercell of 84 atoms whose images lie 11.6 Å apart. There, at one mean-value k-point, away from Γ, VASP relaxed seven defect structures with PBEsol, and then, with r²SCAN, the best at each charge that the defect held. A relaxation stops, often at its first step in the second functional, once it is predicted to gain under 4 meV more in the first or 8 meV in the second, and that gain is counted. One that runs out of steps may have up to 50 meV left. The size correction (after Kumagai and Oba) uses a static permittivity of 23 to 32 by axis, from our DFT code's perturbation theory with r²SCAN. That functional gives this crystal a direct gap of only 0.50 eV, so the permittivity is a rough one, from a coarse k-mesh that avoids the points of high symmetry. Of three sites it is on the one that is lowest at a charge of +3, by 0.20 and 0.35 eV in PBEsol. Its other charges were started only there, and on another site its levels may differ.", "As the Fermi level rises through the gap, the defect's charge goes from +1 to 0. (+1/0) is shallow: no supercell had that charge, and a hydrogen-like model with a calculated band mass of 0.35 free-electron masses binds it by under 0.01 eV. No negative state was found to be stable in the gap.", "Counting from the valence-band top, the study from r²SCAN's energies, in the same gap, has (+1/0) shallow, under 0.01 eV from the conduction-band bottom by a hydrogen-like model.", "At a charge of +1, its 5 nearest Zn (at first 2.53 to 2.73 Å away) move by up to 0.3 Å outwards and 0.3 Å inwards.", "Much of the conduction-band bottom lies on La, whose 4f levels r²SCAN misplaces, so the defect's levels are less sure than usual. No run was made at a charge of 0, so a deeper state there isn't ruled out. No run was made at a negative charge, since the search stops where PBEsol shows no level of the defect's own for more electrons, so such a state isn't ruled out.", "Another form of this crystal is 3 meV per atom lower, so this one may be unstable to a distortion that this supercell can't hold.", "The remaining notes are on the crystal's structure and ground state.", "In r²SCAN, a gap as narrow as this crystal's is often half the real one, or less."]}, "run_times": {"this_property": ["Our DFT code, r²SCAN single point (28 atoms, 20 k-points): 16 s on 4 vCPUs (Intel Xeon 6975P-C).", "Our DFT code, HSE06 single point with band energies (28 atoms, 24 k-points, bands at 1 k-point): 7.1 min on 32 vCPUs (Intel Xeon).", "Our DFT code, r²SCAN single point with band energies (28 atoms, 32 k-points, bands at 4 k-points): 42 s on 4 vCPUs (Intel Xeon).", "Our DFT code, r²SCAN DFPT permittivity and Born charges with their ground state (28 atoms, 12 k-points): 12 min on 16 vCPUs (Intel Xeon).", "Our DFT code, r²SCAN DFPT Γ-point phonons with their ground state (28 atoms, 12 k-points): 39 min on 16 vCPUs (Intel Xeon).", "pydefect, finite-size charge corrections, 9 runs: 2 to 3 s each on 4 vCPUs, summing to 23 s.", "Its runs, timed or not, include those on the perfect crystal, and the semilocal search for the defect's structures."]}}